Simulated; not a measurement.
{"formula": "MgZnSnF6", "space_group": "P312", "property": "band gap", "method": {"name": "HSE06, without phonons or spin–orbit coupling, but for the values that name the coupling", "program": "dft", "known_error": "In our tests on ten ionic halides to which it gave 4 to 6 eV, HSE06 was 1.1 to 2.6 eV narrower than the measured band gap."}, "notes": ["HSE06's band edges were sought on its k-mesh, at points where the ground state's bands lie at or near their edges, and where its own levels pointed to a narrower gap. So a place that symmetry doesn't fix is usually taken from those bands, and is only rough.", "The change that spin–orbit coupling makes to the gap is from HSE06 made self-consistent with it.", "Coordinates of k are in the reciprocal axes of the conventional cell."], "structure": {"cell": {"a": 5.294, "c": 5.104}, "sites": [["Mg", "1a", 0, 0, 0], ["Zn", "1c", "1/3", "2/3", 0], ["Sn", "1f", "2/3", "1/3", 0.5], ["F", "6l", 0.0284, 0.3273, 0.2137]], "relaxed_in": "r²SCAN", "starting_structure": "a calculated one from the Alexandria database"}, "values": {"band_gap_eV": 4.97, "gap_type": "indirect", "valence_top_at": "near k = (0.66, −0.33, 0.2)", "conduction_bottom_at": "A", "least_direct_gap_eV": 5.27, "least_direct_gap_at": "A", "band_gap_with_spin_orbit_eV": 4.93, "least_direct_gap_with_spin_orbit_eV": 5.23}, "ground_state": {"method": "r²SCAN", "program": "dft", "energy_above_hull_meV_per_atom": 57, "band_gap_eV": 4.05, "band_gap_with_spin_orbit_eV": 4.02, "magnetic_order": "none"}, "run_times": {"this_property": ["HSE06 single point with band energies, 2 runs (9 atoms, 4×4×4 k-mesh): 14 s (bands at 1 k-point) and 20 s (bands at 2 k-points) on 16 vCPUs (AMD EPYC).", "HSE06+SOC single point with band energies (9 atoms, 4×4×4 k-mesh, bands at 1 k-point): 2.5 min on 16 vCPUs (AMD EPYC).", "Together these used 49 vCPU-minutes."]}}